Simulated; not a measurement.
{"formula": "YZr2", "space_group": "Cmcm", "property": "plasma frequency and Fermi velocity", "method": {"name": "r²SCAN", "program": "The DFT code and BoltzTraP2 26.3.1", "known_error": "In our tests on 28 metals, its plasma frequencies missed the measured ones by 13% in the median and were mostly too high, most of all in the magnets Fe and FeSn, at 1.7 and 2.6 times the measured."}, "notes": ["BoltzTraP2 interpolated the bands from 1573 irreducible k-points. The sums over the Fermi surface are at 300 K, without spin–orbit coupling. The plasma frequency is Drude's, unscreened. All electrons are taken to have one mean free path λ, which isn't calculated. Correlations that make electrons heavier are left out."], "values": {"plasma_frequency_eV": 2.59, "rms_fermi_velocity_1e5_m_per_s": 2.77, "resistivity_times_mean_free_path_1e-16_ohm_m2": 23.0, "lowest_plasma_frequency_eV": 1.54, "highest_plasma_frequency_eV": 3.24, "resistivity_times_mean_free_path_along_best_axis_1e-16_ohm_m2": 15.4, "resistivity_times_mean_free_path_along_worst_axis_1e-16_ohm_m2": 59.7}, "structure": {"cell": {"a": 3.337, "b": 17.835, "c": 5.285}, "sites": [["Y", "4c", 0, 0.0579, 0.25], ["Zr", "4c", 0, 0.3745, 0.25], ["Zr", "4c", 0, 0.7248, 0.25]], "relaxed_in": "r²SCAN", "starting_structure": "a calculated one from the Open Quantum Materials Database"}, "ground_state": {"method": "r²SCAN", "program": "dft", "energy_above_hull_meV_per_atom": 74, "magnetic_order": "none"}, "notes_on_the_results": {"notes": ["The plasma frequency is 3.24 eV along a, 2.68 along c and 1.54 along b, with a root mean square of 2.59. On their own k-mesh, these sums have 0.88 states per eV and atom at the Fermi level.", "The resistivity times λ is 15.4 × 10⁻¹⁶ Ω m² along a, 20.6 along c and 59.7 along b, with a harmonic mean of 23.0."]}, "run_times": {"this_property": ["r²SCAN single point with band energies (6 atoms, 336 k-points, bands at 96 k-points): 18 s on 4 vCPUs (AMD EPYC).", "r²SCAN single point with band energies, 6 runs (6 atoms, 336 k-points): from 8 s (bands at 239 k-points) to 16 s (bands at 1,573 k-points) on 16 vCPUs (AMD EPYC), summing to 66 s.", "BoltzTraP2, band interpolation and Boltzmann transport, 4 runs (6 atoms, 7 bands): from 3 s (96 irreducible k-points) to 13 s (1,573 irreducible k-points) on 4 vCPUs (AMD EPYC), summing to 24 s.", "Together these used 20 vCPU-minutes."]}}